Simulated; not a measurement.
{"formula": "Tl2OsI2Br4", "space_group": "C2/m", "property": "refractive index and optical absorption", "method": {"name": "r²SCAN+rVV10 by independent particles, moved to HSE06's gap, without excitons, local fields, phonons or spin–orbit coupling", "program": "dft", "known_error": "We have no test on magnets, and in our tests on 54 other crystals with direct gaps over 1.2 eV, it missed the refractive index measured below the gap by 3% on average."}, "notes": ["Spin–orbit coupling, which is left out, may change the gap and this spectrum.", "The onsets share the error of HSE06's gap. In our one test on a magnet of a 4d or 5d metal HSE06's gap was about 2 eV wider than the measured one, and in 44 magnetic insulators of 3d metals it missed by 0.7 eV on average.", "The remaining notes are on the crystal's structure and ground state.", "The crystal's structure is within 0.1 Å of space group I4/m.", "Without a U, the gap in r²SCAN+rVV10 of a compound with moments on an open d shell can be several times too narrow.", "The magnetic orders were compared without spin–orbit coupling, which is strong on Os, and can change which is lowest.", "r²SCAN+rVV10 can choose the wrong magnetic order, or give one to a crystal that really has none."], "values": {"refractive_index_at_long_wavelengths": 2.58, "electronic_permittivity": 6.68, "refractive_index_at_589_nm": 2.92, "refractive_index_at_589_nm_by_polarisation": {"along b": 2.73, "at 34° from a": 2.99, "at 11° from c": 3.08}, "birefringence_at_long_wavelengths": 0.052, "birefringence_at_589_nm": 0.353, "abbe_number": null, "onset_of_direct_absorption_at_1_per_μm_eV": 1.24, "onset_above_band_gap_eV": 0.33, "onset_of_direct_absorption_at_10_per_μm_eV": 1.67, "direct_absorption_at_589_nm_per_μm": 13, "efficiency_of_an_ideal_solar_cell_0.5_μm_thick_by_direct_absorption_percent": 19.4}, "structure": {"cell": {"a": 10.094, "b": 11.21, "c": 7.109, "beta": 135.09}, "sites": [["Tl", "4h", 0, 0.2469, 0.5], ["Os", "2a", 0, 0, 0], ["I", "4g", 0, 0.2402, 0], ["Br", "4i", 0.189, 0, 0.8954], ["Br", "4i", 0.2932, 0, 0.4831]], "relaxed_in": "r²SCAN+rVV10", "starting_structure": "a calculated one from the Alexandria database"}, "ground_state": {"method": "r²SCAN+rVV10", "program": "dft", "energy_above_hull_meV_per_atom": 18, "magnetic_order": "antiferromagnetic"}, "notes_on_the_results": {"notes": ["Every transition is moved up by 0.83 eV, which makes the least direct gap 1.24 eV, as in HSE06. The band gap in HSE06 is 0.90 eV, and without phonons nothing is absorbed between the two.", "The transition across r²SCAN+rVV10's least direct gap is weak: its Kane energy 2|p|²/m is 0.01 eV, as a mean over polarisations. No transition at that point up to 3.0 eV higher has a mean Kane energy of 1 eV.", "Up to 8 eV, the mean ε₂, smoothed by 0.1 eV, has 5 peaks, of which the lowest in energy and the most prominent are 2.0 at 1.3 eV, 4.6 at 2.2 eV, 7.2 at 5.2 eV and 7.5 at 6.2 eV.", "Light of 589 nm lies above the direct gap, so the index there is the real part of a complex one, which we haven't tested and which can change fast with the wavelength. The mean index doesn't rise from 656 nm to 486, where it is 3.03 and 2.27, so it has no Abbe number.", "Sunlight (AM1.5G) offers 52.1 mA/cm² above the band gap of 0.90 eV, of which a film 500 nm thick on a mirror, with no reflection at its front, absorbs 34.8 by direct transitions. With only the radiative loss of a perfect absorber with that gap, a film's efficiency would be 19.4%. With so indirect a gap a real film also absorbs with a phonon's help, as silicon does, and could be far more efficient. That is as uncertain as the absorption near the edge.", "The shift exceeds the gap that it corrects, so the strength of the absorption near the edge is uncertain. Where that absorption is strong, the index is uncertain too, even at long wavelengths. In a magnet one shift for all transitions is crude, and those within an ion's own shell, which colour many such crystals, are missing. With Tl, spin–orbit coupling could lower the edge by anything from almost nothing to about 1.2 eV, and no value from this spectrum is corrected for that. If p, d or f levels of Tl, Os and I form a band edge, spin–orbit coupling mixes them, which can brighten a weak or forbidden transition, though not one that parity forbids."]}, "run_times": {"this_property": ["HSE06 single point with band energies, 2 runs (18 atoms, 12 k-points, bands at 11 k-points, spin-polarised): 2.2 to 2.3 min each on 16 vCPUs (Intel Xeon).", "PBEsol+U single point, 2 runs (18 atoms, 4 k-points, spin-polarised): 16 to 19 s each on 4 vCPUs (Intel Xeon).", "PBEsol+U search for the lowest filling of the orbitals (18 atoms, 4 k-points, spin-polarised, light settings): 1.8 min on 4 vCPUs (Intel Xeon).", "r²SCAN+rVV10 single point with independent-particle optics (18 atoms, 192 k-points, 213 bands, k·p interpolation between the k-points, spin-polarised): 6.3 min on 16 vCPUs (Intel Xeon).", "r²SCAN+rVV10 single point with independent-particle optics (18 atoms, 192 k-points, 1 k-point for the optics, 34 empty bands, spin-polarised): 3.4 min on 16 vCPUs (Intel Xeon).", "Together these used 3.9 vCPU-hours."]}}